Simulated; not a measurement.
{"material": "amorphous SiO₂/largely crystalline HfO₂ with an oxide layer of 50% In and 50% Nb, at 10.9×10¹⁴ cations/cm²", "family": "thinner and thicker dipole layers between amorphous silica and largely crystalline hafnia", "design": {"dopant": "Nb", "codopant": "In", "share": 50, "cations": 12}, "added_cations_1e14_per_cm2": {"In": 5.44, "Nb": 5.44}, "method": "Learned potentials made this structure. NEP89 quenched the two films, and PET-MAD relaxed them, and then, with every mass set to 25 u, melted the middle of the stack at 5000 K, held it at 3200 K for 4.5 ps, cooled it to 1400 K in 9 ps and then to 100 K, and relaxed it. r²SCAN at 500 eV (PAW, Γ point, dipole correction) then relaxed it for up to 12 steps, towards 0.12 eV/Å. Atoms tagged 0 stayed where the potentials put them, and those tagged 2 moved as one body. The undoped stacks' and crystalline oxides' values were calculated beforehand in the DFT code, with the same PAW files. A threshold shift is the vacuum step of a blank, which is the same stack with a layer of HfO₂, less this stack's. The blank's layer has as many cations as this one. What HSE06 adds to the blank is taken from a blank with eight. No cell was tested for whether bonds still join the silica to the hafnia.", "check_against_measurements": "At this dose the method failed its check. With La, Al and Y, mean shifts from the blank were 0.37 V off, where predicting no shift gives 0.29, though the three came out in the measured order. From the stack with no layer, which wasn't the check's zero, they were 0.20 V off. The measured values were interpolated or scaled from other doses, and the other elements and quantities are unchecked at this one. No measured shift was compared for In. No measured shift was compared for Nb.", "limits": "There is no silicon channel, gate metal or fixed charge, and the layer was put at the interface by hand. The potentials have no explicit long-range electrostatics. PET-MAD's energies favour large dipoles more than r²SCAN's do, so it probably exaggerates differences between layers. The slab's free faces can set its gap. The melt's height is fixed by an assumed volume for each oxide, which the added thickness mostly repeats.", "note": "This is one small glass. Its step scatters from glass to glass by 0.6 to 1.2 V, depending on the layer, so only the mean of many is a prediction. A state's shares are as the DFT code divides it among the atoms, and another division would give other shares.", "zero_of_the_shifts": "The blank only adds HfO₂ to HfO₂, which should shift nothing, yet its vacuum step lies 0.41 ± 0.05 V from that of the stack with no layer, for an unknown cause. So the zero of these shifts is unsure by about that much, and those from the blank were mostly more negative than the measured ones. This layer's mean shift is negative from the blank and positive from the stack with no layer, so the calculation doesn't show which way it moves a threshold.", "threshold_shift_of_all_cells_V": {"mean": -0.185, "standard_error": 0.071, "cells": 127, "mean_from_the_stack_with_no_layer": 0.226}, "r2SCAN": {"vacuum_step_hafnia_less_silica_eV": -2.901, "slab_gap_eV": 0.502, "highest_filled_state_shares": {"O": 0.94, "Si": 0.06, "Hf": 0.0, "Nb": 0.0, "In": 0.0}, "lowest_empty_state_shares": {"O": 0.29, "Si": 0.0, "Hf": 0.06, "Nb": 0.64, "In": 0.01}, "threshold_shift_V": 0.83, "largest_force_left_eV_per_angstrom": 0.326, "dopants": {"In": {"effective_coordination_number": 4.96, "oxygen_bond_angstrom": 2.152, "share_of_its_oxygens_on_Si": 0.12, "share_of_its_oxygens_on_Hf": 0.75}, "Nb": {"effective_coordination_number": 4.76, "oxygen_bond_angstrom": 1.932, "share_of_its_oxygens_on_Si": 0.1, "share_of_its_oxygens_on_Hf": 0.84}}, "Si_O_Si_bridges": 44, "oxygens_on_one_Si": 8, "O_O_bonds": 0}, "structure_from_the_learned_potentials": {"cell_angstrom": [10.5, 10.5, 31.0], "elements": "O O O Si O O Si Si O O O O O O Si O O Si Si O O O Si O O Si Si Si Si O O O Si Si O O O O O O O O O Si O Si O O O O O O Si Si Si O Si O Si O Si O O Si O Si Si O O O O O O O Hf Hf O O O Hf O O O Hf O Hf Hf O O O O Hf O Hf O O Hf O Hf O Hf O O Hf O Hf O O O O O O Hf O O O O Hf Hf Hf O O O O O Hf O Hf O O O Hf Hf Hf O O Hf O Hf O O O O O Nb O O O Nb O In In O O O O In O Nb Nb O In O O O O In O O O O O Nb O O Nb O O In O", "tags": "010101000100110001111001111100000010100001110011001100111000000011110011212111122111122221111111211112222122122221112211222111121211211221221121111111111111111111111111111111111111", "positions_angstrom": [[1.491, 1.993, 8.849], [2.559, 3.76, 10.575], [9.067, 2.102, 5.343], [4.45, 8.837, 12.059], [9.126, 8.83, 7.5], [5.798, 7.692, 15.713], [10.117, 4.784, 8.224], [3.852, 3.66, 6.512], [1.049, 8.034, 7.567], [5.886, 8.53, 9.249], [8.272, 7.332, 5.5], [5.706, 0.946, 8.07], [7.352, 2.138, 9.81], [0.32, 10.168, 8.868], [5.2, 6.271, 7.126], [8.322, 10.027, 5.305], [3.523, 3.583, 8.072], [0.726, 0.906, 9.782], [2.208, 3.551, 12.132], [4.976, 7.681, 13.131], [9.526, 6.033, 11.818], [2.605, 4.09, 5.599], [10.39, 8.672, 8.503], [1.522, 0.297, 11.061], [9.856, 8.368, 12.658], [8.482, 2.084, 10.959], [6.824, 8.991, 10.463], [9.891, 4.536, 11.376], [1.323, 4.971, 5.974], [8.034, 4.657, 5.697], [4.728, 7.453, 6.12], [4.507, 6.543, 8.574], [7.152, 0.854, 8.821], [3.943, 8.838, 6.416], [3.797, 8.16, 10.703], [4.949, 4.838, 6.422], [10.208, 4.638, 9.803], [9.481, 3.463, 7.52], [6.614, 1.457, 5.624], [8.233, 0.871, 7.602], [0.058, 4.29, 5.234], [7.667, 10.171, 9.792], [2.595, 2.049, 12.679], [4.345, 8.045, 9.163], [1.112, 4.947, 7.602], [1.286, 8.006, 5.955], [9.901, 1.624, 10.4], [3.928, 1.623, 9.951], [4.82, 10.1, 5.99], [6.773, 6.34, 7.387], [8.618, 3.56, 11.626], [10.152, 7.862, 9.907], [9.26, 3.594, 5.903], [5.319, 1.043, 6.479], [2.953, 2.699, 9.333], [0.458, 6.159, 14.436], [2.162, 0.469, 12.534], [9.29, 6.03, 7.585], [9.034, 8.709, 5.876], [0.013, 8.662, 5.226], [8.076, 6.075, 6.504], [2.578, 8.879, 5.566], [1.52, 6.485, 5.477], [8.101, 0.973, 5.979], [7.633, 7.214, 13.991], [6.038, 7.082, 14.205], [9.384, 7.582, 11.319], [8.056, 1.072, 12.206], [3.565, 8.89, 7.995], [4.25, 2.17, 6.083], [3.432, 9.915, 12.689], [7.804, 7.857, 11.028], [6.832, 5.464, 25.067], [4.626, 3.428, 20.917], [4.12, 5.701, 25.167], [4.165, 9.914, 21.406], [9.576, 3.395, 18.065], [9.491, 3.468, 21.208], [3.945, 4.615, 16.444], [4.237, 1.798, 25.206], [8.144, 0.349, 25.209], [7.352, 6.162, 17.55], [7.161, 4.276, 21.902], [6.446, 7.245, 19.39], [7.351, 9.046, 18.018], [6.902, 7.391, 24.381], [1.338, 3.657, 23.598], [5.199, 7.414, 25.6], [10.418, 3.581, 25.186], [5.932, 0.366, 21.694], [10.457, 7.346, 21.849], [9.337, 8.989, 21.329], [0.802, 1.896, 19.986], [1.339, 7.305, 20.268], [8.329, 1.431, 22.796], [9.678, 7.168, 16.879], [9.495, 9.171, 25.002], [2.408, 6.737, 22.105], [3.708, 5.36, 21.438], [5.396, 4.264, 18.5], [6.026, 9.544, 16.547], [7.961, 8.149, 25.774], [8.247, 6.274, 23.236], [9.11, 5.201, 24.761], [5.628, 2.048, 23.774], [2.825, 2.306, 20.461], [2.651, 2.208, 24.125], [4.831, 5.488, 23.352], [6.415, 3.585, 16.452], [2.266, 5.114, 24.604], [2.915, 0.09, 25.366], [8.42, 9.105, 23.292], [6.322, 3.97, 23.619], [5.944, 2.606, 13.527], [3.199, 9.38, 23.088], [2.273, 3.838, 21.774], [10.194, 6.861, 25.247], [4.11, 9.028, 24.836], [0.723, 2.166, 17.923], [9.513, 7.629, 14.473], [4.568, 3.748, 25.681], [5.428, 0.109, 25.327], [7.955, 3.388, 24.665], [0.16, 10.424, 21.937], [10.351, 5.905, 19.692], [9.06, 5.603, 21.392], [9.614, 0.833, 17.371], [9.322, 1.893, 24.543], [5.439, 6.003, 20.595], [0.143, 0.443, 25.154], [2.674, 8.925, 20.312], [4.594, 2.58, 17.352], [6.764, 0.208, 23.701], [9.341, 5.5, 17.982], [5.462, 8.886, 19.96], [2.814, 7.441, 25.062], [1.624, 0.312, 23.633], [2.735, 2.755, 18.365], [1.23, 6.918, 23.855], [5.735, 8.862, 23.433], [0.291, 2.008, 23.039], [10.444, 5.148, 23.122], [0.772, 8.887, 23.97], [8.006, 7.498, 20.687], [9.692, 1.64, 21.312], [9.159, 4.681, 15.841], [3.915, 0.615, 19.54], [1.018, 5.073, 17.101], [5.835, 5.499, 16.678], [4.166, 9.592, 17.143], [9.548, 9.125, 17.654], [2.909, 5.9, 17.737], [4.07, 2.07, 15.636], [8.612, 0.253, 20.373], [2.91, 4.514, 13.237], [5.686, 5.507, 14.629], [10.361, 0.769, 15.106], [8.438, 1.818, 15.029], [2.839, 9.584, 18.436], [0.38, 4.58, 15.416], [6.418, 10.317, 14.752], [7.973, 2.285, 17.183], [10.388, 8.715, 19.558], [2.825, 0.945, 21.866], [2.087, 7.84, 18.103], [5.858, 9.563, 11.651], [4.343, 3.665, 14.345], [0.589, 3.907, 12.303], [2.664, 5.766, 19.76], [6.153, 1.004, 17.532], [0.762, 2.616, 15.787], [9.571, 9.369, 15.468], [6.374, 3.953, 20.094], [7.884, 5.14, 19.637], [4.908, 6.706, 17.911], [7.105, 1.287, 13.801], [7.117, 2.363, 19.527], [1.137, 0.134, 13.721], [6.574, 0.262, 19.646], [1.572, 0.218, 17.769]]}, "structure_after_r2SCAN": {"cell_angstrom": [10.5, 10.5, 31.0], "elements": "O O O Si O O Si Si O O O O O O Si O O Si Si O O O Si O O Si Si Si Si O O O Si Si O O O O O O O O O Si O Si O O O O O O Si Si Si O Si O Si O Si O O Si O Si Si O O O O O O O Hf Hf O O O Hf O O O Hf O Hf Hf O O O O Hf O Hf O O Hf O Hf O Hf O O Hf O Hf O O O O O O Hf O O O O Hf Hf Hf O O O O O Hf O Hf O O O Hf Hf Hf O O Hf O Hf O O O O O Nb O O O Nb O In In O O O O In O Nb Nb O In O O O O In O O O O O Nb O O Nb O O In O", "tags": "010101000100110001111001111100000010100001110011001100111000000011110011212111122111122221111111211112222122122221112211222111121211211221221121111111111111111111111111111111111111", "positions_angstrom": [[1.491, 1.993, 8.849], [2.35, 3.863, 10.522], [9.067, 2.102, 5.343], [4.365, 9.004, 11.928], [9.126, 8.83, 7.5], [5.502, 7.664, 15.379], [10.117, 4.784, 8.224], [3.852, 3.66, 6.512], [1.049, 8.034, 7.567], [5.864, 8.524, 9.265], [8.272, 7.332, 5.5], [5.706, 0.946, 8.07], [7.356, 2.165, 9.759], [0.248, 10.187, 8.854], [5.2, 6.271, 7.126], [8.322, 10.027, 5.305], [3.523, 3.583, 8.072], [0.715, 0.916, 9.746], [2.026, 3.598, 12.054], [4.882, 7.748, 12.842], [9.395, 6.103, 11.841], [2.605, 4.09, 5.599], [10.39, 8.672, 8.503], [1.451, 0.219, 11.009], [9.86, 8.445, 12.57], [8.495, 2.121, 10.886], [6.79, 9.047, 10.446], [9.721, 4.616, 11.352], [1.323, 4.971, 5.974], [8.034, 4.657, 5.697], [4.728, 7.453, 6.12], [4.507, 6.543, 8.574], [7.152, 0.854, 8.821], [3.943, 8.838, 6.416], [3.699, 8.315, 10.612], [4.949, 4.838, 6.422], [10.134, 4.691, 9.817], [9.481, 3.463, 7.52], [6.614, 1.457, 5.624], [8.233, 0.871, 7.602], [0.058, 4.29, 5.234], [7.682, 10.171, 9.766], [2.309, 2.103, 12.596], [4.324, 8.05, 9.135], [1.112, 4.947, 7.602], [1.286, 8.006, 5.955], [9.957, 1.748, 10.392], [3.891, 1.743, 10.11], [4.82, 10.1, 5.99], [6.773, 6.34, 7.387], [8.505, 3.592, 11.59], [10.114, 7.842, 9.881], [9.26, 3.594, 5.903], [5.319, 1.043, 6.479], [2.951, 2.717, 9.362], [0.85, 6.555, 14.364], [2.049, 0.494, 12.471], [9.29, 6.03, 7.585], [9.034, 8.709, 5.876], [0.013, 8.662, 5.226], [8.076, 6.075, 6.504], [2.578, 8.879, 5.566], [1.52, 6.485, 5.477], [8.101, 0.973, 5.979], [7.511, 7.37, 13.782], [5.94, 7.13, 13.88], [9.326, 7.653, 11.283], [8.093, 1.011, 12.038], [3.565, 8.89, 7.995], [4.25, 2.17, 6.083], [3.399, 10.056, 12.652], [7.741, 7.916, 11.036], [6.427, 5.709, 24.568], [4.239, 3.658, 20.416], [3.715, 5.946, 24.668], [3.74, 10.162, 20.898], [9.054, 3.608, 17.363], [9.083, 3.692, 20.704], [3.614, 4.823, 16.004], [3.831, 2.043, 24.708], [7.739, 0.594, 24.71], [7.146, 6.121, 16.968], [6.799, 4.487, 21.446], [6.092, 7.461, 18.958], [7.019, 9.072, 17.606], [6.496, 7.636, 23.882], [0.933, 3.902, 23.099], [4.793, 7.659, 25.101], [10.013, 3.826, 24.688], [5.51, 0.616, 21.212], [10.103, 7.58, 21.39], [8.984, 9.21, 20.872], [0.375, 2.168, 19.477], [1.0, 7.509, 19.788], [7.936, 1.651, 22.302], [9.472, 7.324, 16.504], [9.089, 9.416, 24.504], [2.04, 6.959, 21.614], [3.339, 5.578, 20.926], [5.092, 4.438, 18.028], [5.631, 9.556, 16.193], [7.555, 8.394, 25.275], [7.842, 6.519, 22.737], [8.705, 5.446, 24.262], [5.222, 2.292, 23.275], [2.38, 2.562, 19.953], [2.245, 2.452, 23.626], [4.425, 5.733, 22.854], [5.929, 3.607, 15.943], [1.861, 5.358, 24.105], [2.51, 0.335, 24.868], [8.014, 9.349, 22.793], [5.917, 4.214, 23.12], [5.654, 2.483, 13.062], [2.795, 9.634, 22.592], [1.873, 4.079, 21.281], [9.788, 7.106, 24.748], [3.704, 9.272, 24.338], [0.355, 2.512, 17.295], [9.431, 7.568, 14.338], [4.162, 3.993, 25.183], [5.023, 0.353, 24.828], [7.55, 3.633, 24.166], [-0.205, 10.676, 21.443], [10.019, 6.075, 19.262], [8.672, 5.846, 20.924], [9.253, 1.052, 16.974], [8.916, 2.138, 24.045], [5.1, 6.198, 20.16], [-0.263, 0.688, 24.655], [2.301, 9.149, 19.807], [4.228, 2.658, 17.008], [6.359, 0.453, 23.202], [9.14, 5.631, 17.516], [5.107, 9.091, 19.535], [2.408, 7.686, 24.564], [1.218, 0.556, 23.134], [2.355, 3.019, 17.911], [0.825, 7.163, 23.356], [5.33, 9.107, 22.935], [-0.119, 2.266, 22.534], [10.035, 5.381, 22.627], [0.367, 9.132, 23.471], [7.674, 7.716, 20.236], [9.325, 1.874, 20.783], [9.199, 5.18, 14.718], [3.504, 0.861, 18.996], [0.656, 4.983, 16.684], [5.488, 5.653, 16.292], [3.743, 9.687, 16.68], [9.204, 9.358, 17.246], [2.469, 6.087, 17.192], [3.691, 2.146, 15.319], [8.244, 0.44, 19.881], [2.631, 4.52, 13.264], [5.595, 5.545, 14.224], [10.016, 0.851, 14.654], [7.986, 1.748, 14.612], [2.394, 9.806, 17.919], [0.437, 4.792, 14.639], [6.048, 10.227, 14.426], [7.531, 2.35, 16.652], [10.058, 8.932, 19.114], [2.41, 1.186, 21.348], [1.665, 8.028, 17.623], [5.815, 9.757, 11.591], [4.322, 3.714, 14.079], [0.406, 4.059, 12.389], [2.338, 5.996, 19.252], [5.792, 1.034, 17.141], [0.399, 2.742, 15.274], [9.295, 9.444, 15.13], [6.035, 4.164, 19.632], [7.516, 5.37, 19.188], [4.612, 6.896, 17.534], [6.746, 1.111, 13.341], [6.748, 2.557, 19.06], [1.057, 0.1, 13.665], [6.224, 0.457, 19.216], [1.21, 0.514, 17.246]]}, "run_times": ["melt and quench of 2 cells with the learned potential PET-MAD, 64 runs (180 atoms): 2,372 to 5,645 s each on 4 vCPUs (AMD EPYC, Intel Xeon).", "r²SCAN relaxation, 128 runs (180 atoms): 135 to 1,018 s each on 16 vCPUs (AMD EPYC, Intel Xeon).", "HSE06 single point, 4 runs (180 atoms): 771 to 895 s each on 16 vCPUs (AMD EPYC)."]}